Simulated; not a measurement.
{"material": "amorphous SiO₂/largely crystalline HfO₂ with an oxide layer of 50% Mg and 50% W, at 3.6×10¹⁴ cations/cm²", "family": "thinner and thicker dipole layers between amorphous silica and largely crystalline hafnia", "design": {"dopant": "Mg", "codopant": "W", "share": 50, "cations": 4}, "added_cations_1e14_per_cm2": {"Mg": 1.81, "W": 1.81}, "method": "Learned potentials made this structure. NEP89 quenched the two films, and PET-MAD relaxed them, and then, with every mass set to 25 u, melted the middle of the stack at 5000 K, held it at 3200 K for 4.5 ps, cooled it to 1400 K in 9 ps and then to 100 K, and relaxed it. r²SCAN at 500 eV (PAW, Γ point, dipole correction) then relaxed it for up to 12 steps, towards 0.12 eV/Å. Atoms tagged 0 stayed where the potentials put them, and those tagged 2 moved as one body. The undoped stacks' and crystalline oxides' values were calculated beforehand in the DFT code, with the same PAW files. A threshold shift is the vacuum step of a blank, which is the same stack with a layer of HfO₂, less this stack's. The blank's layer has as many cations as this one. What HSE06 adds to the blank is taken from a blank with eight. No cell was tested for whether bonds still join the silica to the hafnia.", "check_against_measurements": "At this dose the method failed its check. With La, Al and Y, mean shifts from the blank were 0.165 V off, where predicting no shift gives 0.166, though the three came out in the measured order. From the stack with no layer, which wasn't the check's zero, they were 0.05 V off. The measured values were interpolated or scaled from other doses, and the other elements and quantities are unchecked at this one. Measured with Mg alone, in other stacks: −0.2 V (Ritzenthaler et al., ICICDT 2015) and −0.5 V (Sato et al., VLSI Symposium 2008), both at unknown doses. No measured shift was compared for W.", "limits": "There is no silicon channel, gate metal or fixed charge, and the layer was put at the interface by hand. The potentials have no explicit long-range electrostatics. PET-MAD's energies favour large dipoles more than r²SCAN's do, so it probably exaggerates differences between layers. The slab's free faces can set its gap. The melt's height is fixed by an assumed volume for each oxide, which the added thickness mostly repeats.", "note": "This is one small glass. Its step scatters from glass to glass by 0.6 to 1.2 V, depending on the layer, so only the mean of many is a prediction. A state's shares are as the DFT code divides it among the atoms, and another division would give other shares.", "zero_of_the_shifts": "The blank only adds HfO₂ to HfO₂, which should shift nothing, yet its vacuum step lies 0.21 ± 0.05 V from that of the stack with no layer, for an unknown cause. So the zero of these shifts is unsure by about that much, and those from the blank were mostly more negative than the measured ones.", "threshold_shift_of_all_cells_V": {"mean": -0.209, "standard_error": 0.069, "cells": 128, "mean_from_the_stack_with_no_layer": 0.004}, "r2SCAN": {"vacuum_step_hafnia_less_silica_eV": -0.461, "slab_gap_eV": 3.638, "highest_filled_state_shares": {"Si": 0.0, "O": 0.94, "Hf": 0.06, "W": 0.0, "Mg": 0.0}, "lowest_empty_state_shares": {"Si": 0.0, "O": 0.42, "Hf": 0.1, "W": 0.47, "Mg": 0.01}, "threshold_shift_V": -1.359, "largest_force_left_eV_per_angstrom": 0.071, "dopants": {"Mg": {"effective_coordination_number": 3.91, "oxygen_bond_angstrom": 1.969, "share_of_its_oxygens_on_Si": 0.0, "share_of_its_oxygens_on_Hf": 0.86}, "W": {"effective_coordination_number": 4.06, "oxygen_bond_angstrom": 1.805, "share_of_its_oxygens_on_Si": 0.0, "share_of_its_oxygens_on_Hf": 0.67}}, "Si_O_Si_bridges": 48, "oxygens_on_one_Si": 0, "O_O_bonds": 0}, "structure_from_the_learned_potentials": {"cell_angstrom": [10.5, 10.5, 28.0], "elements": "Si Si Si O O O O O Si O O O O O O O O O Si O Si O O O Si O O O O O Si O Si O O Si Si O Si Si Si O O O Si O O O Si O O Si O Si Si O O O O O O O O Si O O O Si Si O Si Si Hf O O Hf Hf O Hf O O O O O O Hf O Hf O Hf Hf O O Hf Hf O O O O Hf O O Hf O O O O Hf Hf Hf O Hf O O O O O Hf O O O O O Hf O Hf Hf O Hf O O O Hf O Hf O O O O O Hf O O O O O O O O O O O W Mg W Mg", "tags": "101000110010010110110100101010110101100011110110011011010001100101011000122122212221121222221212122211121121112211112121112121221111222221211121111111111111", "positions_angstrom": [[4.94, 8.083, 11.341], [5.356, 6.507, 5.873], [5.494, 1.661, 9.226], [4.18, 5.397, 5.712], [1.628, 4.806, 5.64], [1.114, 8.47, 7.807], [4.608, 2.423, 10.358], [4.768, 3.898, 12.465], [8.049, 5.33, 6.085], [6.78, 2.412, 8.538], [4.845, 7.828, 17.771], [6.089, 2.103, 6.021], [2.906, 4.525, 7.936], [2.818, 2.073, 12.414], [0.042, 10.028, 6.008], [8.676, 3.14, 11.546], [4.981, 6.656, 12.132], [6.75, 5.894, 5.28], [2.949, 5.589, 9.151], [5.887, 9.192, 12.084], [1.043, 8.726, 6.215], [5.48, 7.955, 9.817], [2.514, 9.02, 5.656], [9.442, 9.755, 8.341], [0.339, 1.778, 9.488], [4.476, 9.098, 7.559], [3.391, 8.582, 11.229], [7.927, 3.803, 6.593], [1.763, 10.121, 12.501], [8.487, 1.21, 6.79], [9.663, 4.179, 10.768], [1.627, 1.219, 10.312], [0.017, 8.71, 8.965], [10.488, 5.07, 11.85], [3.513, 2.834, 5.999], [1.563, 1.154, 11.939], [9.103, 1.576, 11.652], [0.571, 7.324, 5.554], [4.574, 1.642, 6.372], [4.758, 7.742, 8.393], [4.353, 2.41, 11.964], [9.501, 1.101, 10.153], [6.11, 0.435, 10.13], [5.264, 1.17, 12.603], [0.358, 5.767, 5.993], [0.249, 3.345, 9.857], [0.874, 9.164, 10.254], [5.62, 6.753, 7.456], [9.351, 6.058, 8.519], [1.615, 5.852, 10.038], [8.857, 5.035, 9.667], [4.083, 9.208, 5.978], [4.088, 5.135, 10.22], [1.328, 5.935, 11.646], [9.804, 0.37, 7.212], [9.672, 7.403, 9.345], [4.896, 7.964, 5.254], [0.142, 5.61, 7.614], [4.504, 1.344, 7.977], [7.868, 0.62, 12.147], [2.636, 5.358, 12.412], [0.369, 1.413, 7.917], [4.37, 0.25, 5.554], [4.16, 5.275, 11.844], [9.456, 5.36, 5.258], [1.173, 7.469, 12.166], [3.315, 7.041, 8.559], [1.81, 8.806, 11.52], [6.332, 0.218, 11.729], [8.207, 6.273, 7.405], [3.06, 4.377, 6.313], [7.349, 2.369, 7.002], [2.951, 7.547, 16.924], [9.909, 5.212, 22.69], [6.412, 8.019, 22.745], [8.223, 10.427, 18.653], [1.162, 9.17, 22.314], [9.911, 10.462, 22.691], [8.159, 3.92, 22.319], [2.758, 8.877, 18.601], [1.161, 7.701, 20.924], [1.159, 5.176, 20.732], [2.909, 5.213, 22.686], [8.025, 7.066, 17.376], [7.399, 2.0, 14.668], [2.911, 1.337, 21.216], [6.612, 6.925, 15.248], [8.163, 9.17, 22.319], [6.408, 2.77, 22.746], [6.41, 1.334, 21.221], [1.16, 3.921, 22.314], [8.158, 2.449, 20.932], [5.204, 10.366, 17.038], [2.911, 6.587, 21.216], [8.145, 5.315, 18.496], [4.669, 10.426, 20.733], [4.716, 2.051, 15.996], [2.912, 8.023, 22.741], [4.666, 5.177, 20.734], [4.661, 3.92, 22.316], [0.917, 1.091, 17.078], [2.883, 6.083, 19.092], [10.008, 7.75, 17.233], [8.161, 7.7, 20.93], [1.052, 9.014, 16.691], [8.266, 5.362, 13.536], [8.16, 5.173, 20.736], [4.482, 0.074, 15.157], [6.542, 8.339, 16.728], [1.123, 10.205, 18.556], [4.663, 7.701, 20.928], [9.908, 1.334, 21.219], [9.937, 6.502, 19.016], [9.89, 9.131, 18.746], [3.725, 8.773, 15.443], [6.378, 6.191, 19.193], [8.16, 10.424, 20.736], [6.003, 2.357, 17.498], [6.41, 5.211, 22.693], [9.644, 0.284, 14.694], [3.88, 5.793, 16.692], [4.274, 3.253, 18.215], [1.159, 10.426, 20.732], [4.661, 9.628, 18.82], [9.914, 8.022, 22.742], [2.838, 2.11, 17.118], [4.664, 9.17, 22.317], [1.158, 2.449, 20.925], [1.019, 5.136, 18.598], [9.559, 7.323, 15.198], [6.435, 1.216, 19.099], [9.734, 4.038, 18.69], [6.412, 6.584, 21.22], [4.661, 2.451, 20.926], [9.91, 6.585, 21.218], [6.411, 10.46, 22.695], [2.912, 10.463, 22.684], [8.106, 1.484, 17.078], [2.909, 2.773, 22.74], [1.552, 3.557, 17.48], [4.698, 5.279, 18.414], [9.909, 1.123, 19.148], [9.911, 2.772, 22.743], [8.305, 9.513, 16.75], [1.11, 6.477, 17.077], [0.059, 1.57, 12.451], [8.684, 4.811, 16.313], [6.607, 4.169, 17.77], [2.682, 0.889, 15.307], [2.965, 0.944, 18.827], [6.671, 9.107, 18.785], [6.597, 9.901, 14.914], [8.245, 6.068, 15.09], [10.148, 2.468, 17.712], [8.03, 0.551, 15.361], [0.976, 10.476, 15.395]]}, "structure_after_r2SCAN": {"cell_angstrom": [10.5, 10.5, 28.0], "elements": "Si Si Si O O O O O Si O O O O O O O O O Si O Si O O O Si O O O O O Si O Si O O Si Si O Si Si Si O O O Si O O O Si O O Si O Si Si O O O O O O O O Si O O O Si Si O Si Si Hf O O Hf Hf O Hf O O O O O O Hf O Hf O Hf Hf O O Hf Hf O O O O Hf O O Hf O O O O Hf Hf Hf O Hf O O O O O Hf O O O O O Hf O Hf Hf O Hf O O O Hf O Hf O O O O O Hf O O O O O O O O O O O W Mg W Mg", "tags": "101000110010010110110100101010110101100011110110011011010001100101011000122122212221121222221212122211121121112211112121112121221111222221211121111111111111", "positions_angstrom": [[4.936, 8.1, 11.337], [5.356, 6.507, 5.873], [5.495, 1.668, 9.22], [4.18, 5.397, 5.712], [1.628, 4.806, 5.64], [1.114, 8.47, 7.807], [4.622, 2.468, 10.325], [4.783, 3.929, 12.454], [8.049, 5.33, 6.085], [6.78, 2.412, 8.538], [4.784, 8.164, 17.637], [6.089, 2.103, 6.021], [2.906, 4.525, 7.936], [2.82, 2.126, 12.344], [0.042, 10.028, 6.008], [8.671, 3.157, 11.533], [4.974, 6.682, 12.128], [6.75, 5.894, 5.28], [2.946, 5.592, 9.154], [5.873, 9.214, 12.068], [1.043, 8.726, 6.215], [5.477, 7.963, 9.812], [2.514, 9.02, 5.656], [9.442, 9.755, 8.341], [0.334, 1.798, 9.479], [4.476, 9.098, 7.559], [3.385, 8.592, 11.207], [7.927, 3.803, 6.593], [1.777, 10.158, 12.462], [8.487, 1.21, 6.79], [9.662, 4.194, 10.767], [1.636, 1.234, 10.268], [0.017, 8.71, 8.965], [10.497, 5.071, 11.844], [3.513, 2.834, 5.999], [1.577, 1.183, 11.893], [9.1, 1.596, 11.634], [0.571, 7.324, 5.554], [4.574, 1.642, 6.372], [4.758, 7.742, 8.393], [4.358, 2.46, 11.924], [9.494, 1.123, 10.132], [6.086, 0.441, 10.123], [5.245, 1.207, 12.57], [0.358, 5.767, 5.993], [0.241, 3.365, 9.841], [0.87, 9.175, 10.246], [5.62, 6.753, 7.456], [9.351, 6.058, 8.519], [1.608, 5.865, 10.03], [8.849, 5.04, 9.662], [4.083, 9.208, 5.978], [4.084, 5.149, 10.221], [1.327, 5.949, 11.641], [9.804, 0.37, 7.212], [9.674, 7.404, 9.336], [4.896, 7.964, 5.254], [0.142, 5.61, 7.614], [4.504, 1.344, 7.977], [7.861, 0.633, 12.106], [2.636, 5.373, 12.401], [0.369, 1.413, 7.917], [4.37, 0.25, 5.554], [4.163, 5.302, 11.844], [9.456, 5.36, 5.258], [1.169, 7.485, 12.155], [3.315, 7.041, 8.559], [1.809, 8.822, 11.513], [6.322, 0.232, 11.721], [8.207, 6.273, 7.405], [3.06, 4.377, 6.313], [7.349, 2.369, 7.002], [2.897, 7.862, 16.796], [9.845, 5.542, 22.531], [6.348, 8.349, 22.586], [8.155, 10.753, 18.495], [1.098, 9.5, 22.155], [9.847, 10.792, 22.532], [8.095, 4.249, 22.16], [2.701, 9.208, 18.471], [1.097, 8.03, 20.765], [1.095, 5.505, 20.573], [2.845, 5.542, 22.526], [7.966, 7.378, 17.198], [7.458, 2.298, 14.374], [2.847, 1.666, 21.056], [6.546, 7.285, 15.087], [8.098, 9.499, 22.159], [6.343, 3.099, 22.587], [6.346, 1.663, 21.062], [1.096, 4.25, 22.154], [8.094, 2.778, 20.773], [5.178, 10.683, 16.878], [2.847, 6.916, 21.056], [8.076, 5.642, 18.331], [4.605, 10.755, 20.574], [4.666, 2.357, 15.823], [2.847, 8.352, 22.582], [4.602, 5.506, 20.575], [4.597, 4.25, 22.157], [0.866, 1.426, 16.928], [2.822, 6.418, 18.924], [9.942, 8.087, 17.081], [8.097, 8.029, 20.77], [1.009, 9.335, 16.566], [8.209, 5.748, 13.368], [8.096, 5.502, 20.576], [4.43, 0.378, 15.01], [6.466, 8.666, 16.594], [1.075, 10.533, 18.406], [4.599, 8.03, 20.768], [9.844, 1.664, 21.059], [9.87, 6.836, 18.85], [9.83, 9.473, 18.586], [3.69, 9.077, 15.313], [6.32, 6.518, 19.022], [8.096, 10.753, 20.577], [5.914, 2.67, 17.357], [6.346, 5.54, 22.534], [9.604, 0.522, 14.586], [3.841, 6.114, 16.545], [4.194, 3.572, 18.047], [1.095, 10.755, 20.572], [4.605, 9.969, 18.668], [9.85, 8.351, 22.582], [2.769, 2.452, 16.936], [4.6, 9.5, 22.157], [1.094, 2.779, 20.765], [0.954, 5.477, 18.437], [9.501, 7.672, 15.038], [6.357, 1.527, 18.946], [9.672, 4.378, 18.525], [6.348, 6.913, 21.06], [4.597, 2.78, 20.767], [9.846, 6.914, 21.058], [6.347, 10.79, 22.535], [2.848, 10.792, 22.525], [7.983, 1.804, 16.883], [2.844, 3.102, 22.58], [1.488, 3.899, 17.32], [4.642, 5.586, 18.27], [9.831, 1.465, 18.978], [9.847, 3.101, 22.584], [8.227, 9.832, 16.602], [1.044, 6.804, 16.917], [0.079, 1.609, 12.393], [8.593, 5.139, 16.135], [6.546, 4.469, 17.63], [2.627, 1.192, 15.141], [2.917, 1.272, 18.638], [6.616, 9.426, 18.643], [6.537, 10.245, 14.741], [8.178, 6.428, 14.937], [10.11, 2.813, 17.56], [7.979, 0.87, 15.19], [0.926, 10.788, 15.282]]}, "run_times": ["melt and quench of 2 cells with the learned potential PET-MAD, 64 runs (156 atoms): 2,168 to 6,032 s each on 4 vCPUs (AMD EPYC, Intel Xeon).", "r²SCAN relaxation, 128 runs (156 atoms): 76 to 901 s each on 16 vCPUs (AMD EPYC, Intel Xeon).", "HSE06 single point, 4 runs (156 atoms): 387 to 695 s each on 16 vCPUs (AMD EPYC)."]}